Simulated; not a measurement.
{"formula": "Sm3SbO7", "space_group": "Cmcm", "property": "band gap", "method": {"name": "HSE06, without phonons or spin–orbit coupling, but for the values that name the coupling", "program": "our DFT code"}, "notes": ["HSE06's band edges were sought on its k-mesh, at points where the ground state's bands lie at or near their edges, and where its own levels pointed to a narrower gap. So a place that symmetry doesn't fix is usually taken from those bands, and is only rough.", "Real 4f levels can lie within the gap, and absorb light below it.", "Coordinates of k are in the reciprocal axes of the conventional cell.", "The remaining notes are on the crystal's structure and ground state.", "Sm is calculated as trivalent, with its 4f electrons held in the core, so their moment and levels are left out. Its PAW file is pslibrary's, regenerated with an added f projector that was set by agreement with VASP.", "Sm's empty 4f level may really lie below the conduction band, and narrow the gap.", "The ground state's values with spin–orbit coupling are our DFT code's without it, plus the changes that VASP finds in r²SCAN, since our DFT code can't add it with our PAW files that hold 4f electrons in the core."], "structure": {"cell": {"a": 7.566, "b": 10.726, "c": 7.614}, "sites": [["Sm", "4a", 0, 0, 0], ["Sm", "8g", 0.2338, 0.2667, 0.25], ["Sb", "4b", 0, 0.5, 0], ["O", "4c", 0, 0.1353, 0.25], ["O", "4c", 0, 0.4362, 0.25], ["O", "4c", 0, 0.8703, 0.25], ["O", "16h", 0.1925, 0.3772, 0.5289]], "relaxed_in": "r²SCAN", "starting_structure": "a calculated one from the Materials Project"}, "values": {"band_gap_eV": 4.55, "gap_type": "indirect", "valence_top_at": "zone-boundary point k = (0, 1, 0)", "conduction_bottom_at": "Γ", "least_direct_gap_eV": 4.86, "least_direct_gap_at": "near k = (0, 0.11, 0)", "band_gap_with_spin_orbit_eV": 4.54, "least_direct_gap_with_spin_orbit_eV": 4.85}, "ground_state": {"method": "r²SCAN", "program": "our DFT code", "energy_above_hull_meV_per_atom": 0, "band_gap_eV": 3.57, "band_gap_with_spin_orbit_eV": 3.56, "magnetic_order_without_4f_moments": "none"}, "notes_on_the_results": {"notes": ["The gap with spin–orbit coupling is HSE06's, less the 0.01 eV that the coupling takes from the gap in VASP's r²SCAN on this structure. That is only an estimate. The least direct gap with it is estimated in the same way. The coupling can't be added in our DFT code, since our PAW files with 4f electrons in the core are only scalar-relativistic."], "on_the_method": {"known_error": "In our tests on crystals other than halides to which it gave 4 to 6 eV, HSE06 missed 14 measured band gaps by 0.4 eV on average, nearly always too narrow, and 28 edges of absorption by as much, either way."}}, "run_times": {"this_property": ["Our DFT code, HSE06 single point with band energies (22 atoms, 3×3×3 k-mesh, bands at 7 k-points): 3.3 min on 16 vCPUs (AMD EPYC)."]}}